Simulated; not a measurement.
{"title": "Surface group's replacement, on hydroxylated β-Ga₂O₃(010), with 5.8 terminal OH and 5.8 bridging OH per nm²: CF₃COOH replaces a surface OH with O₂CCF₃, releasing H₂O", "sort": "surface group's replacement", "process": "Steps of this sort occur in a surface's treatment before or during atomic layer deposition. These molecules and this surface are one of many combinations that were calculated for comparison, and need not be a working process.", "equation": "OH* + CF₃COOH → O₂CCF₃* + H₂O", "notation": "A star marks what is bound to the surface.", "surface": "hydroxylated β-Ga₂O₃(010), with 5.8 terminal OH and 5.8 bridging OH per nm²", "molecules": ["CF₃COOH, trifluoroacetic acid", "H₂O, water"], "series": [{"series": "on several surfaces: CF₃COOH replaces a surface OH with O₂CCF₃, releasing H₂O", "what_changes": "the surface", "here": "hydroxylated β-Ga₂O₃(010), with 5.8 terminal OH and 5.8 bridging OH per nm²"}, {"series": "on hydroxylated β-Ga₂O₃(010), with 5.8 terminal OH and 5.8 bridging OH per nm²: HY replaces a surface OH with Y, releasing H₂O", "what_changes": "the molecule HY", "here": "CF₃COOH"}], "method": {"slab": "The slab was cut from the bulk crystal, with 6 planes, of which the lowest 2 are held. Water was split on it, at places that were sought with the learned potential PET-MAD and ranked in r²SCAN+rVV10. Its back has the same ending, which is held too. The cell has r²SCAN+rVV10's own lattice constants. For this record DFT relaxed all but the 64 held atoms of the slab's 168 (Ga₄₈H₃₂O₈₈), in a periodic cell of 11.59 by 12.21 Å at 104° (1.37 nm²) that is 30 Å high.", "dft": "Plane-wave PAW DFT in our DFT code, with a cutoff of 570 eV (around which the plane waves fade out), the Γ point alone, Gaussian smearing of 0.01 eV and a dipole correction. Each gas is one molecule in a box, at the same cutoff. Structures were converged on r²SCAN+rVV10's own forces, to 0.03 eV/Å unless a doubt says otherwise, by our optimiser, in which a learned potential only chooses the next point. Each energy is then a single point with a search for lower electronic states, magnetic ones included. The values in HSE06-D3(BJ), rev-vdW-DF2, RPBE and ωB97M-V are such single points on r²SCAN+rVV10's structures, and not those methods' own minima or saddles. RPBE has no dispersion term, so can put a state that dispersion binds, as it does a large adsorbed molecule, far too high.", "search": "Paths were searched with the potential PET-MAD (PET-MAD-S 1.6, learned from r²SCAN without spin), with D3(BJ) added. From 10 choices of reacting atoms it relaxed 224 poses with the bonds half made, tried to climb from 34 of them to saddles, and drove the bonds from 20 other starts, and found 26 paths, repeats included. The choices were of these sorts: in place of an OH bonded to one Ga, with the molecule's hydrogen going straight to the OH; in place of an OH bonded to one Ga, with the acid's other oxygen binding; at a Ga atom bonded to five O, beside an OH bonded to one Ga, with the molecule's hydrogen going straight to the OH; at a Ga atom bonded to five O, beside an OH bonded to one Ga, with the acid's other oxygen binding. A second learned potential made 174 further searches for saddles and relaxed 200 poses of the adsorbed gas. One of the lowest paths was then tried in DFT. A lower path, or another reaction altogether, may exist. Any barrier between the gas and the path's start wasn't searched for in DFT.", "zero_point_terms": "They are harmonic, from the vibrations of 16 atoms at and around the reacting bonds, with all the others held. Each is for r²SCAN+rVV10's own states, and needn't suit a method whose value is between others."}, "known_errors": ["This sort of step hasn't been checked against measurements. Where 17 of our saddles' energies from the gas were set against experiments, mostly for small molecules on silicon and metals, r²SCAN+rVV10 was off by 0.38 eV on average (70% of their mean size), and too low in 16. On the same structures the error was 0.30 eV (55%) in rev-vdW-DF2, 0.28 eV (51%) in RPBE.", "In 97 random steps of this kind, searched with one potential, a second search with twice the tries found a path more than 0.1 eV lower, or one with no barrier, in 16, where barriers averaged 0.9 eV. Three slower ones hadn't ended, and neither search can find a mechanism that wasn't among its routes.", "On our structures, mostly of non-metals, VASP's single points repeated 133 of r²SCAN+rVV10's barriers to 0.008 eV on average (1% of their mean size), and 159 reaction energies to 0.012 eV (1%). A finer k-mesh moved such values by under 0.01 eV on average (under 1%), and by 0.17 eV at most.", "Energies are electronic ones, extrapolated to no smearing, with no zero-point, thermal or entropy terms and no spin–orbit coupling. They hold for this slab and coverage, and the slab's size wasn't varied for this case."], "reacting_bonds": {"site_and_mechanism": "in place of an OH bonded to one Ga, with the acid's other oxygen binding", "bonds_to_form": ["H176–O155", "Ga127–O171"], "bonds_to_break": ["O169–H176"], "bonds_free_to_break_or_stay": ["Ga127–O155"]}, "outcome": "No barrier was found along this path. DFT followed it downhill to the reacted state. It starts 0.35 eV below the reactants apart, with the gas's nearest atom 2.4 Å from one of the surface's. The gas can also stay whole, as the adsorbed complex, and the barrier from that is unknown. The path's largest rise is from the path's end to the products apart.", "values": [{"quantity": "barrier from the path's start to its end", "definition": "No saddle was found, in r²SCAN+rVV10. The other methods didn't test that.", "eV": {"r²SCAN+rVV10": 0.0}}, {"quantity": "largest rise", "definition": "Each method's own largest rise from one state to a later one, between the reactants and the products, among the states that it calculated, but for the adsorbed complex. In r²SCAN+rVV10 it's from the path's end to the products apart.", "eV": {"r²SCAN+rVV10": 0.91, "HSE06-D3(BJ)": 0.79, "rev-vdW-DF2": 0.78, "RPBE": 0.12, "ωB97M-V": 0.76}, "agreement": "The slab's 4 methods with dispersion span 0.15 eV, or 16% of r²SCAN+rVV10's value.", "zero_point_term_to_add_eV": {"r²SCAN+rVV10": -0.11}}, {"quantity": "adsorption energy", "definition": "The energy of the adsorbed complex less that of the reactants apart. It's negative where the gas binds, before it reacts. Only places near the reacting sites were searched.", "eV": {"r²SCAN+rVV10": -1.09, "HSE06-D3(BJ)": -1.02, "rev-vdW-DF2": -0.97, "RPBE": -0.35, "ωB97M-V": -0.97}, "agreement": "The slab's 4 methods with dispersion agree on the sign, and span 0.12 eV, or 11% of r²SCAN+rVV10's value. RPBE, without dispersion, has the same sign as r²SCAN+rVV10.", "zero_point_term_to_add_eV": {"r²SCAN+rVV10": -0.03}}, {"quantity": "reaction energy", "definition": "The energy of the products apart less that of the reactants apart. It's negative where the step releases energy. The surface after was relaxed from this path's end, and may not be in its lowest form.", "eV": {"r²SCAN+rVV10": -0.57, "HSE06-D3(BJ)": -0.53, "rev-vdW-DF2": -0.45, "RPBE": -0.17, "ωB97M-V": -0.62}, "agreement": "The slab's 4 methods with dispersion agree on the sign, and span 0.17 eV, or 30% of r²SCAN+rVV10's value. RPBE, without dispersion, has the same sign as r²SCAN+rVV10.", "zero_point_term_to_add_eV": {"r²SCAN+rVV10": -0.09}}, {"quantity": "reaction energy to the lowest product found", "definition": "The same equation's energy, to the lowest product of a separate search over sites and conformers, which a learned potential proposed and DFT relaxed. No path to that product was calculated. This case's series take this value. Its route or site, before it relaxed: in place of an OH bonded to one Ga, with the molecule's hydrogen going straight to the OH. In it Ga127 is bonded to O129, O107, O135, O112, O169, O171 and C170; O169 is bonded to C170 and Ga127.", "eV": {"r²SCAN+rVV10": -0.67, "HSE06-D3(BJ)": -0.61, "rev-vdW-DF2": -0.55, "RPBE": -0.27, "ωB97M-V": -0.7}, "agreement": "The slab's 4 methods with dispersion agree on the sign, and span 0.15 eV, or 22% of r²SCAN+rVV10's value. RPBE, without dispersion, has the same sign as r²SCAN+rVV10."}, {"quantity": "reaction energy before anything leaves", "definition": "The energy of the path's end less that of the reactants apart.", "eV": {"r²SCAN+rVV10": -1.49, "HSE06-D3(BJ)": -1.32, "rev-vdW-DF2": -1.23, "RPBE": -0.29, "ωB97M-V": -1.38}, "agreement": "The slab's 4 methods with dispersion agree on the sign, and span 0.26 eV, or 17% of r²SCAN+rVV10's value. RPBE, without dispersion, has the same sign as r²SCAN+rVV10.", "zero_point_term_to_add_eV": {"r²SCAN+rVV10": 0.03}}, {"quantity": "desorption energy of what leaves", "definition": "The energy of the products apart less that of the path's end. It includes the surface's relaxation afterwards, and no barrier to it was searched for.", "eV": {"r²SCAN+rVV10": 0.91, "HSE06-D3(BJ)": 0.79, "rev-vdW-DF2": 0.78, "RPBE": 0.12, "ωB97M-V": 0.76}, "agreement": "The slab's 4 methods with dispersion agree on the sign, and span 0.15 eV, or 16% of r²SCAN+rVV10's value. RPBE, without dispersion, has the same sign as r²SCAN+rVV10.", "zero_point_term_to_add_eV": {"r²SCAN+rVV10": -0.11}}], "states": {"about": "All of these are r²SCAN+rVV10's, unless a key names another method. An atom's number is its place in the cell, and a bonded neighbour is any atom within about 1.3 times the sum of the covalent radii, which at a saddle can be a mere contact. Energies count from the surface before the step, with any arriving gas far away. Stiff vibrations are the harmonic ones above 1300 cm⁻¹, of the atoms around the reacting bonds alone. A slab's gap and edges are those of the whole thin slab at its k-points, surface states and underside included, so they aren't the material's own. Where a molecule has no bound empty level, its LUMO is a state of its box. The dipole is the whole cell's, and is positive where its positive end is on top.", "in_order": [{"state": "the surface before the step", "is": "a minimum", "lengths_Å": {"Ga127–O155": 1.86}, "stiff_vibrations_per_cm": [3323, 3831], "bonded_neighbours_Å": {"Ga127": "O155 1.86, O129 1.88, O107 1.88, O135 1.94, O112 2.06", "O155": "H161 0.96, Ga127 1.86"}, "bader_charges_e": {"Ga127": 2.0, "O155": -1.25}, "gap_eV": {"r²SCAN+rVV10": 3.46, "HSE06-D3(BJ)": 4.69}, "band_edges_from_the_vacuum_eV": {"r²SCAN+rVV10": {"highest_filled": -6.92, "lowest_empty": -3.46}, "HSE06-D3(BJ)": {"highest_filled": -7.78, "lowest_empty": -3.09}}, "dipole_e_Å": -0.04}, {"state": "the arriving gas", "is": "a molecule of C₂HO₂F₃", "lengths_Å": {"O169–H176": 0.97}, "stiff_vibrations_per_cm": [1405, 1850, 3725], "bonded_neighbours_Å": {"O169": "H176 0.97, C170 1.34", "O171": "C170 1.19", "H176": "O169 0.97"}, "bader_charges_e": {"O169": -1.14, "O171": -1.18, "H176": 0.61}, "homo_lumo_gap_eV": {"r²SCAN+rVV10": 5.75, "HSE06-D3(BJ)": 7.22}}, {"state": "the adsorbed complex", "is": "a minimum off the path, the lowest that was found with the gas whole, which may lie at another site", "energy_eV": -1.09, "lengths_Å": {"O169–H176": 1.09, "H176–O157": 1.38, "O171–H145": 1.73}, "stiff_vibrations_per_cm": [1417, 1557, 1570, 1852, 3271, 3843], "bonded_neighbours_Å": {"H145": "O134 0.98", "O157": "H163 0.99, Ga141 1.83", "O169": "H176 1.09, C170 1.28", "O171": "C170 1.23", "H176": "O169 1.09"}, "bader_charges_e": {"H145": 0.64, "O157": -1.28, "O169": -1.22, "O171": -1.24, "H176": 0.66, "sum over the atoms from the gas": -0.08}, "gap_eV": {"r²SCAN+rVV10": 3.5, "HSE06-D3(BJ)": 4.72}, "dipole_e_Å": -0.36}, {"state": "the path's start", "is": "no minimum, but the point from which DFT's free relaxation began, as the potential's search placed it", "energy_eV": -0.35, "lengths_Å": {"H176–O155": 2.4, "Ga127–O171": 3.87, "O169–H176": 0.97, "Ga127–O155": 1.89}}, {"state": "the path's end", "is": "a minimum", "energy_eV": -1.49, "lengths_Å": {"H176–O155": 1.04, "Ga127–O171": 2.01, "O169–H176": 1.46, "Ga127–O155": 2.06}, "stiff_vibrations_per_cm": [1455, 1591, 1679, 2441, 3240, 3296], "bonded_neighbours_Å": {"Ga127": "O129 1.89, O135 1.94, O107 1.95, O171 2.01, O112 2.02, O155 2.06", "O155": "H161 0.99, H176 1.04, Ga127 2.06", "O169": "C170 1.24", "O171": "C170 1.26, Ga127 2.01", "H176": "O155 1.04"}, "bader_charges_e": {"Ga127": 2.06, "O155": -1.29, "O169": -1.21, "O171": -1.25, "H176": 0.66}, "gap_eV": {"r²SCAN+rVV10": 3.5, "HSE06-D3(BJ)": 4.72}, "dipole_e_Å": -0.3}, {"state": "the surface after the step", "is": "a minimum", "lengths_Å": {"Ga127–O171": 2.19}, "stiff_vibrations_per_cm": [1483, 1650, 3247], "bonded_neighbours_Å": {"Ga127": "O129 1.88, O107 1.91, O135 1.94, O112 1.97, O169 2.08, O171 2.19, C170 2.43", "O169": "C170 1.27, Ga127 2.08", "O171": "C170 1.24, Ga127 2.19"}, "bader_charges_e": {"Ga127": 2.02, "O169": -1.25, "O171": -1.21}, "gap_eV": {"r²SCAN+rVV10": 3.47, "HSE06-D3(BJ)": 4.7}, "band_edges_from_the_vacuum_eV": {"r²SCAN+rVV10": {"highest_filled": -7.16, "lowest_empty": -3.69}, "HSE06-D3(BJ)": {"highest_filled": -8.04, "lowest_empty": -3.33}}, "dipole_e_Å": -0.23, "other_bonds_since_the_reactants": "Ga127–O169 formed"}, {"state": "the leaving gas", "is": "a molecule of H₂O", "lengths_Å": {"H176–O155": 0.96}, "stiff_vibrations_per_cm": [1642, 3811, 3913], "bonded_neighbours_Å": {"O155": "H176 0.96, H161 0.96", "H176": "O155 0.96"}, "bader_charges_e": {"O155": -1.14, "H176": 0.57}, "homo_lumo_gap_eV": {"r²SCAN+rVV10": 7.22, "HSE06-D3(BJ)": 7.97}}]}, "structures": {"about": "Positions in Å of the reacting groups and the atoms that hold them, with the vacuum along +z. The slab is periodic in its plane, so two bonded atoms may be printed a cell apart. The minima and saddles are r²SCAN+rVV10's.", "the path's start": "O107 4.38 7.83 14.04; O112 7.03 7.94 14.17; Ga127 5.48 7.85 15.57; O129 5.82 9.69 15.60; O135 5.88 5.95 15.65; O155 4.37 7.56 17.07; H161 3.84 8.35 17.23; O169 4.95 7.73 20.28; C170 6.13 8.31 20.14; O171 6.82 8.34 19.17; C172 6.53 8.97 21.48; F173 5.55 9.74 21.96; F174 6.79 8.01 22.39; F175 7.62 9.71 21.33; H176 4.70 7.33 19.43", "the path's end": "O107 4.44 7.83 14.11; O112 7.06 7.94 14.17; Ga127 5.67 7.86 15.63; O129 5.82 9.75 15.53; O135 5.78 5.92 15.65; O155 4.05 7.84 16.90; H161 3.43 8.57 16.64; O169 5.42 8.22 18.93; C170 6.55 8.12 18.43; O171 6.87 7.86 17.23; C172 7.76 8.30 19.37; F173 7.40 8.70 20.58; F174 8.43 7.14 19.49; F175 8.62 9.22 18.87; H176 4.47 8.04 17.83"}, "run_times": ["search for the step's paths with the learned potential PET-MAD and D3(BJ) (176 atoms): 7,201 s on 16 vCPUs (AMD EPYC).", "first guesses at the step's saddles with the learned potential PET-MAD and D3(BJ) (176 atoms): 371 s on 16 vCPUs (Intel Xeon).", "searches for saddles and their ends with a learned potential, and not DFT, 3 runs (176 atoms): 39 to 304 s each on one shared H100.", "turning groups about their bonds, with no energies: 6 s on 4 vCPUs (Intel Xeon).", "relaxations with a learned potential, and not DFT, 2 runs (173 to 176 atoms): 51 to 57 s each on one shared H100.", "checks of the proposed structures with the learned potential PET-MAD and D3(BJ), 2 runs (176 atoms): 58 to 452 s each on 8 vCPUs (AMD EPYC).", "r²SCAN+rVV10 relaxation in our DFT code, with the learned potential PET-MAD choosing the steps, 10 runs (168 to 176 atoms): 71 to 1,052 s each on 16 vCPUs (AMD EPYC, AMD EPYC 9755, Intel Xeon).", "r²SCAN+rVV10 single point in our DFT code, with a search for lower electronic states, 12 runs (168 to 176 atoms): 86 to 286 s each on 16 vCPUs (AMD EPYC, AMD EPYC 9755, Intel Xeon).", "r²SCAN+rVV10 relaxation of a molecule in our DFT code, with the learned potential PET-MAD choosing the steps, 2 runs (3 to 8 atoms): 32 to 41 s each on 8 vCPUs (AMD EPYC, AMD EPYC 9755).", "r²SCAN+rVV10 single point of a molecule in our DFT code, with a search for lower electronic states, 2 runs (3 to 8 atoms): 27 to 31 s each on 8 vCPUs (AMD EPYC, AMD EPYC 9755).", "r²SCAN+rVV10 search for saddles and their ends in our DFT code, with the learned potential PET-MAD choosing the steps (176 atoms): 285 s on 16 vCPUs (AMD EPYC).", "search for the lowest product with the learned potential PET-MAD and D3(BJ) (176 atoms): 791 s on 16 vCPUs (AMD EPYC).", "rev-vdW-DF2 single point in our DFT code, with a search for lower electronic states, 2 runs (168 to 173 atoms): 101 to 139 s each on 16 vCPUs (AMD EPYC, Intel Xeon).", "RPBE single point in our DFT code, with a search for lower electronic states, 2 runs (168 to 173 atoms): 74 to 98 s each on 16 vCPUs (AMD EPYC 9755, Intel Xeon).", "HSE06-D3(BJ) single point in our DFT code, with a search for lower electronic states, 2 runs (168 to 173 atoms): 332 to 705 s each on 16 vCPUs (AMD EPYC, AMD EPYC 9755).", "ωB97M-V single point in our DFT code, with a search for lower electronic states, 2 runs (168 to 173 atoms): 2,613 to 2,756 s each on 16 vCPUs (AMD EPYC 9755, Intel Xeon).", "rev-vdW-DF2 single point of a molecule in our DFT code, with a search for lower electronic states, 2 runs (3 to 8 atoms): 19 to 20 s each on 8 vCPUs (AMD EPYC, AMD EPYC 9755).", "RPBE single point of a molecule in our DFT code, with a search for lower electronic states, 2 runs (3 to 8 atoms): 9 to 16 s each on 8 vCPUs (AMD EPYC, AMD EPYC 9755).", "HSE06-D3(BJ) single point of a molecule in our DFT code, with a search for lower electronic states, 2 runs (3 to 8 atoms): 18 to 36 s each on 8 vCPUs (AMD EPYC, AMD EPYC 9755).", "ωB97M-V single point of a molecule in our DFT code, with a search for lower electronic states, 2 runs (3 to 8 atoms): 67 to 100 s each on 8 vCPUs (AMD EPYC, AMD EPYC 9755).", "rev-vdW-DF2 single points on 3 structures in our DFT code, with a search for lower electronic states (176 atoms): 397 s on 16 vCPUs (Intel Xeon).", "RPBE single points on 3 structures in our DFT code, with a search for lower electronic states (176 atoms): 237 s on 16 vCPUs (Intel Xeon).", "HSE06-D3(BJ) single points on 3 structures in our DFT code, with a search for lower electronic states (176 atoms): 1,133 s on 16 vCPUs (AMD EPYC).", "ωB97M-V single points on 3 structures in our DFT code, with a search for lower electronic states (176 atoms): 7,993 s on 16 vCPUs (AMD EPYC 9755).", "r²SCAN+rVV10 force constants by finite differences in our DFT code, 4 runs (168 to 176 atoms): 658 to 3,391 s each on 16 vCPUs (AMD EPYC, Intel Xeon).", "r²SCAN+rVV10 force constants by finite differences in our DFT code, 2 runs (3 to 8 atoms): 74 to 148 s each on 8 vCPUs (AMD EPYC, AMD EPYC 9755)."]}